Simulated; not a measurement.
{"formula": "C22H30CdCl2N10O6S2", "space_group": "P-1", "property": "orbital make-up of the electronic states", "method": {"name": "r²SCAN+rVV10, with Löwdin's projections of the states", "program": "our DFT code", "known_error": "In our tests on 61 crystals, our DFT code and VASP agreed within 0.05 eV on a centre and 1 point on a share nine times in ten, but another choice of orbitals often changes a share by 10 to 60% of itself, and typically moves a centre by 0.1 eV, or by 0.3 for an early metal's d and 0.7 for a metal's p."}, "notes": ["Our DFT code projects the states on free atoms' orbitals, made orthogonal by Löwdin's method, and our own script averages over energy, so counts and shares are approximate.", "A shell's centre is the mean energy of the middle 80% of its filled states, over all its element's atoms, and its marks are the means around their 10% and 90% points. Its count includes its share of the bonds, so a formally empty shell has one too.", "What a shell has below the lowest energy that is counted, as in the 2s bands of N, O and F, is left out, so its count can be short.", "In our tests against measurement (in arXiv:1505.05245 and arXiv:2007.11150), r²SCAN put the d states of Zn and Cd 1.6 to 3.2 eV too high.", "Energies are from the valence-band top, and states are counted down to −12 eV, or −17 for Cd 4d. A shell may have gaps between its marks, so its centre is a mean and needn't be a level. Weight in a distant band can pull a mark far out, and the centre too.", "The shares of the highest filled and the lowest empty state are means over any states that are degenerate with them. Those within 0.3 eV can differ, since a flatter band nearby can outweigh that state.", "The rest of the states lies in shells that aren't named, such as most elements' outer s, or in no orbital, as between the atoms. Most metals' empty p shells aren't projected on, so their neighbours' counts and shares take in part of that weight."], "caution": "The crystal's structure or ground state is in some doubt; see the notes after the results.", "structure": {"cell": {"a": 8.735, "b": 9.524, "c": 10.398, "alpha": 98.71, "beta": 112.37, "gamma": 104.67}, "sites": [["Cd", "1a", 0, 0, 0], ["C", "2i", 0.0531, 0.5873, 0.6839], ["C", "2i", 0.0582, 0.4508, 0.7148], ["C", "2i", 0.2196, 0.0435, 0.324], ["C", "2i", 0.2036, 0.7023, 0.708], ["C", "2i", 0.2175, 0.4268, 0.7661], ["C", "2i", 0.2415, 0.7346, 0.0657], ["C", "2i", 0.2886, 0.0305, 0.5682], ["C", "2i", 0.363, 0.6784, 0.7614], ["C", "2i", 0.3712, 0.5397, 0.7879], ["C", "2i", 0.4591, 0.4805, 0.1641], ["C", "2i", 0.4917, 0.2211, 0.5182], ["O", "2i", 0.1222, 0.2846, 0.4325], ["O", "2i", 0.2404, 0.4721, 0.3665], ["O", "2i", 0.24, 0.1003, 0.2289], ["N", "2i", 0.1146, 0.388, 0.3753], ["N", "2i", 0.2778, 0.612, 0.1008], ["N", "2i", 0.3358, 0.0877, 0.4621], ["N", "2i", 0.3704, 0.8503, 0.0755], ["N", "2i", 0.4412, 0.6053, 0.1396], ["H", "2i", 0.0618, 0.6343, 0.3023], ["H", "2i", 0.0999, 0.9494, 0.298], ["H", "2i", 0.1647, 0.9358, 0.5136], ["H", "2i", 0.1755, 0.52, 0.0866], ["H", "2i", 0.194, 0.809, 0.6897], ["H", "2i", 0.2247, 0.3212, 0.7906], ["H", "2i", 0.2734, 0.1192, 0.6375], ["H", "2i", 0.3387, 0.9346, 0.0331], ["H", "2i", 0.3485, 0.3867, 0.1534], ["H", "2i", 0.3921, -0.0065, 0.6365], ["H", "2i", 0.3995, 0.7973, 0.3981], ["H", "2i", 0.4665, 0.3185, 0.5646], ["H", "2i", 0.4897, 0.8402, 0.0935], ["H", "2i", 0.484, 0.7668, 0.7847], ["H", "2i", 0.5251, 0.2437, 0.4313], ["S", "2i", 0.03, 0.7299, 0.0163], ["Cl", "2i", 0.2285, 0.0751, 0.8961]], "relaxed_in": "r²SCAN+rVV10", "starting_structure": "a measured one from the Crystallography Open Database"}, "values": {"filled_shells": {"Cd 4d": {"electrons_per_atom": 10.0, "centre_eV": -6.77, "lower_mark_eV": -7.4, "upper_mark_eV": -5.8}, "C 2p": {"electrons_per_atom": 2.7, "centre_eV": -5.23, "lower_mark_eV": -9.2, "upper_mark_eV": -1.6}, "O 2p": {"electrons_per_atom": 4.5, "centre_eV": -3.66, "lower_mark_eV": -8.2, "upper_mark_eV": -1.2}, "N 2p": {"electrons_per_atom": 3.1, "centre_eV": -5.71, "lower_mark_eV": -9.9, "upper_mark_eV": -0.8}, "H 1s": {"electrons_per_atom": 0.6, "centre_eV": -5.97, "lower_mark_eV": -9.8, "upper_mark_eV": -2.8}, "S 3p": {"electrons_per_atom": 4.5, "centre_eV": -1.68, "lower_mark_eV": -5.2, "upper_mark_eV": -0.2}, "Cl 3p": {"electrons_per_atom": 5.7, "centre_eV": -1.38, "lower_mark_eV": -2.5, "upper_mark_eV": -0.8}}, "shares_within_0.3_eV_of_the_valence_band_top_percent": {"S 3p": 41, "C 2p": 23, "N 2p": 22, "Cl 3p": 7, "O 2p": 4, "Cd 4d": 1, "the rest": 2}, "shares_within_0.3_eV_of_the_conduction_band_bottom_percent": {"C 2p": 33, "O 2p": 33, "N 2p": 30, "S 3p": 2, "the rest": 3}, "shares_of_the_highest_filled_state_percent": {"S 3p": 37, "C 2p": 29, "N 2p": 28, "O 2p": 2, "Cl 3p": 2, "the rest": 1}, "shares_of_the_lowest_empty_state_percent": {"C 2p": 35, "N 2p": 30, "O 2p": 29, "S 3p": 2, "the rest": 3}}, "ground_state": {"method": "r²SCAN+rVV10", "program": "our DFT code", "energy_above_hull_meV_per_atom": 299, "magnetic_order": "none"}, "notes_on_the_results": {"notes": ["The remaining notes are on the crystal's structure and ground state.", "Its volume ends 6% smaller than in the measured structure from which it began. The calculation leaves out thermal and zero-point expansion.", "In our tests on crystals of molecules, so narrow a gap in r²SCAN+rVV10 was typically 25 to 40% narrower than HSE06's, which may itself be too narrow."]}, "run_times": {"this_property": ["Our DFT code, r²SCAN+rVV10 single point with density of states (73 atoms, 36 k-points, 336-point k-mesh for the density of states): 2.9 min on 16 vCPUs (AMD EPYC)."]}}